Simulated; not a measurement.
{"formula": "BiAsO4", "space_group": "Pmn2_1", "property": "refractive index and optical absorption", "method": {"name": "r²SCAN with spin–orbit coupling, by independent particles, with the shift that would give HSE06's gap without the coupling, and without excitons, local fields or phonons", "program": "dft", "known_error": "In our tests it missed 15 measured gaps of compounds of Tl, Pb or Bi by 0.4 eV on average, mostly too low, and eight refractive indices were 4% too high."}, "notes": ["Each transition is smeared by 0.1 eV, which limits how well an onset is placed.", "The remaining notes are on the crystal's structure and ground state.", "With spin–orbit coupling a gap in r²SCAN is usually too narrow, so it needn't be nearer the real one than the gap without."], "structure": {"cell": {"a": 7.094, "b": 5.035, "c": 4.904}, "sites": [["Bi", "2a", 0, 0.1026, 0], ["As", "2a", 0, 0.6634, 0.4612], ["O", "2a", 0, 0.3377, 0.4009], ["O", "2a", 0, 0.6912, 0.8032], ["O", "4b", 0.1818, 0.8339, 0.3124]], "relaxed_in": "r²SCAN", "starting_structure": "a calculated one from the Alexandria database"}, "values": {"refractive_index_at_long_wavelengths": 2.1, "electronic_permittivity": 4.4, "refractive_index_at_589_nm": 2.18, "refractive_index_at_589_nm_by_polarisation": {"along a": 2.18, "along b": 2.17, "along c": 2.18}, "birefringence_at_long_wavelengths": 0.013, "birefringence_at_589_nm": 0.007, "abbe_number": 18, "onset_of_direct_absorption_at_1_per_μm_eV": 3.67, "onset_above_band_gap_eV": 0.08, "onset_of_direct_absorption_at_10_per_μm_eV": 3.92, "direct_absorption_at_589_nm_per_μm": 0, "efficiency_of_an_ideal_solar_cell_0.5_μm_thick_by_direct_absorption_percent": 0.6}, "measured": ["Measured on BiAsO4 (tetrarooseveltite, scheelite type, I41/a): refractive index 2.2 (at 589 nm, mean index).", "Measured on BiAsO4 (β, I41/a): refractive index 2.2 (at 589 nm, only one index listed)."], "ground_state": {"method": "r²SCAN", "program": "dft", "energy_above_hull_meV_per_atom": 37, "magnetic_order": "none"}, "notes_on_the_results": {"notes": ["Every transition is moved up by 0.74 eV, which without the coupling would make the least direct gap 4.46 eV, as in HSE06. The coupling narrows r²SCAN's least direct gap by 0.79 eV, to 2.92 eV, which the shift makes 3.67 eV. It narrows r²SCAN's band gap by 0.85 eV, and the same change turns the 4.44 eV in HSE06 into 3.58 eV.", "The polarisations' onsets lie close together: their spread, from where one reaches 1 per μm to where all do, is 0.05 eV.", "Up to 11 eV, the mean ε₂, smoothed by 0.1 eV, has peaks of 3.9 at 4.7 eV and 4.8 at 6.1 eV.", "Without the coupling, by the same functional and shift, absorption would reach 1 per μm at 4.51 eV, which is 0.07 eV above its band gap of 4.44 eV; the spread between polarisations would be 0.26 eV; the index at 589 nm would be 2.10; the Abbe number would be 24.9; a film's efficiency would be 0.0%.", "The remaining notes are on the crystal's structure and ground state.", "The crystal lies 37 meV per atom above another structure of this formula, a measured one (COD 9011234) in space group P2_1/c.", "Without spin–orbit coupling, a wide gap in r²SCAN of an oxide of Bi is typically within about 10% of the measured edge of absorption."]}, "run_times": {"this_property": ["r²SCAN single point (12 atoms, 72 k-points): 7 s on 4 vCPUs (Intel Xeon).", "HSE06 single point with band energies (12 atoms, 36 k-points, bands at 10 k-points): 12 s on 16 vCPUs (AMD EPYC).", "r²SCAN+SOC single point with band energies (12 atoms, 72 k-points, with a search for the band edges over many further k-points): 11 s on 16 vCPUs (AMD EPYC).", "r²SCAN+SOC single point with independent-particle optics (12 atoms, 90 k-points, 5,760-point k-mesh for the optics, 184 bands): 11 min on 16 vCPUs (AMD EPYC).", "r²SCAN single point with independent-particle optics (12 atoms, 90 k-points, 5,760-point k-mesh for the optics, 92 bands): 88 s on 16 vCPUs (AMD EPYC).", "r²SCAN single point with independent-particle optics (12 atoms, 96 k-points, 48-point k-mesh for the optics, 92 bands, k·p interpolation between the k-points): 44 s on 4 vCPUs (Intel Xeon).", "Together these used 3.6 vCPU-hours."]}}